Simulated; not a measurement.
{"material": "amorphous Al₇₄B₂₆ oxynitride with 22% N", "family": "silicate glasses and oxynitrides", "design": {"base": "Al", "second": "B", "second_percent": 26, "third": null, "third_percent": 0, "fourth": null, "fourth_percent": 0, "nitrogen": 22}, "nominal_atomic_percent": {"Al": 31.47, "B": 11.06, "N": 12.64, "O": 44.83}, "method": "The learned potential PET-MAD-S 1.6 cooled 6 melts of about 100 atoms (starting temperature 3400 to 4200 K) at 94 to 120 K/ps, with its pressure corrected to DFT's, to 45% of their starting temperature, and then to 300 K in a few ps. r²SCAN+rVV10 then relaxed each glass's atoms and volume at 0 K. Springs kept the hot anions from pairing. So fast a quench leaves more disorder than a real glass has, and the composition may really crystallise or unmix. VASP then calculated the cells in r²SCAN+rVV10 at one k-point, without spin. A cell counts as relaxed if no force is over 0.15 eV/Å. A learned potential proposes how the ions follow a strain or a field, and directions in which it slides are pinned. That can leave one cell's modulus a fifth too high. The moduli are Voigt's averages, an upper bound. Neighbours are counted within 1.32 times the cation's usual distance to its three nearest anions, and their means are over the cations. The mean bond length averages each kind of bond's median. The formation energy is from the elements' crystals and molecules, whose runs had their own cutoff and k-meshes, with no correction. The electrons' responses are plain r²SCAN's. The spectrum is of independent electrons on a finer mesh, with the empty bands raised by HSE06's shift. Tauc's line is fitted where α is 30,000 to 200,000 per cm, and no gap is given where it ends well below the cells' lowest transitions. The index is at 633 nm, from ε∞ in a finite field, with that spectrum's dispersion.", "check_against_measurements": {"summary": "Against measurements on dense films and bulk glasses of oxides and oxynitrides, this method's mean error, and its root-mean-square error in a change, were: density 1% low and 5% (45 cases); Young's modulus 18% low and 21% (29 cases); index 1% high and 3% (34 cases); dielectric constant κ 3% low and 37% (76 cases); Tauc gap 13% low and 23% (31 cases, and 1 with no value). Over amorphous materials of all sorts, they were 1% high and 2% for 50 bond lengths, and 1% high and 13% for 53 coordination numbers. No formation energy or thermal conductivity was compared.", "properties": {"density": {"bar": "met", "least_change_taken_as_resolved": "12%"}, "Young's modulus": {"bar": "missed, with an error in a change of 21% (23% among films), against a bar of 11% and 64% for predicting no change", "least_change_taken_as_resolved": "26%"}, "refractive index": {"bar": "missed, with an error in a change of 4.1% among films, against a bar of 3.5% and 19% for predicting no change", "least_change_taken_as_resolved": "7%"}, "dielectric constant κ": {"bar": "missed, with an error in a change of 37% (45% among films), against a bar of 15% and 90% for predicting no change", "least_change_taken_as_resolved": "57%"}, "Tauc gap": {"bar": "missed, with an error in a change of 23%, against a bar of 9% and 39% for predicting no change", "least_change_taken_as_resolved": "26%"}, "mean bond length": {"bar": "missed, with an error in a change of 2.7% among films, against a bar of 2% and 22% for predicting no change", "least_change_taken_as_resolved": "4%"}, "mean coordination number": {"bar": "missed, with an error in a change of 13% (15% among films), against a bar of 10% and 69% for predicting no change", "least_change_taken_as_resolved": "17%"}}}, "caution": "Some of these results are doubtful; see the notes after them.", "density_g_per_cm3": {"mean": 2.918, "standard_error": 0.041, "cells": 6}, "youngs_modulus_gpa": {"mean": 155.706, "standard_error": 6.887, "cells": 6}, "refractive_index": {"mean": 1.726, "standard_error": 0.013, "cells": 4}, "static_dielectric_constant": {"mean": 7.722, "standard_error": 0.351, "cells": 4}, "tauc_gap_ev": {"mean": 5.495, "standard_error": 0.083, "cells": 4}, "mean_coordination": {"mean": 4.141, "standard_error": 0.034, "cells": 6}, "mean_bond_length_angstrom": {"mean": 1.753, "standard_error": 0.004, "cells": 6}, "formation_energy_ev_per_atom": {"mean": -2.606, "standard_error": 0.008, "cells": 6}, "reuss_lower_bound_on_youngs_modulus_gpa": 147.048, "neighbours": {"Al": {"N": {"number": 1.074, "median_distance_angstrom": 1.893}, "O": {"number": 3.437, "median_distance_angstrom": 1.813}}, "B": {"N": {"number": 1.136, "median_distance_angstrom": 1.444}, "O": {"number": 1.939, "median_distance_angstrom": 1.401}}, "N": {"Al": {"number": 2.684, "median_distance_angstrom": 1.893}, "B": {"number": 0.987, "median_distance_angstrom": 1.444}}, "O": {"Al": {"number": 2.419, "median_distance_angstrom": 1.813}, "B": {"number": 0.474, "median_distance_angstrom": 1.401}}}, "spectrum": {"note": "Near and below the gap it includes the defect states that so fast a quench leaves.", "photon_energy_ev": [4.5, 5.0, 5.5, 6.0, 6.5, 7.0, 7.5, 8.0, 8.5], "epsilon_2": [0.001, 0.002, 0.029, 0.108, 0.282, 0.545, 0.863, 1.347, 1.693]}, "notes_on_the_results": {"known_limit": "Over the 6 cells of amorphous Al₇₄B₂₆ oxynitride with 22% N, 5 of the 66 B atoms have only two neighbours. The learned potential's fast quench often leaves such atoms, so boron's coordination here, and the properties that depend on it, needn't be a real glass's.", "remarks": ["HSE06's highest filled and lowest empty levels at Γ, which may be a defect's, lie 5.06, 5.29, 4.38, 4.71 eV apart in the cells. It puts the six levels on each side of the gap 1.01 eV further apart, on average, than r²SCAN does.", "Tauc's line is fitted to the cells' mean r²SCAN spectrum of independent electrons, raised by that much, where α is 30,000 to 200,000 cm⁻¹. α first reaches 10,000 cm⁻¹ at 5.85 eV and 100,000 cm⁻¹ at 7.05 eV.", "The cells' own indices are 1.705, 1.704, 1.741, 1.754, and those cells' mean density is 2.913 g/cm³."]}, "run_times": ["melt and quench on the learned potential PET-MAD-S 1.6 (with VASP's single points, to correct its pressure), 6 runs (99 to 101 atoms): 5,616 to 7,744 s each on 4 vCPUs (AMD EPYC).", "r²SCAN+rVV10 relaxation in VASP, 6 runs (99 to 101 atoms): 137 to 426 s each on 16 vCPUs (AMD EPYC, Intel Xeon).", "r²SCAN response to a field in VASP, 4 runs (99 to 101 atoms): 534 to 1,086 s each on 16 vCPUs (AMD EPYC).", "r²SCAN+rVV10 force constants in VASP, 4 runs (99 to 101 atoms): 361 to 760 s each on 16 vCPUs (AMD EPYC, Intel Xeon).", "r²SCAN+rVV10 elastic constants in VASP, 6 runs (99 to 101 atoms): 496 to 1,030 s each on 16 vCPUs (AMD EPYC, Intel Xeon).", "HSE06 levels in VASP, 4 runs (99 to 101 atoms): 121 to 176 s each on 16 vCPUs (AMD EPYC).", "r²SCAN optical spectrum in VASP, 4 runs (99 to 101 atoms): 288 to 1,043 s each on 16 vCPUs (AMD EPYC, Intel Xeon)."]}